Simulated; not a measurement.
{"formula": "RbLiHfS3", "space_group": "Cmcm", "property": "point defect", "of": {"defect": "interstitial S"}, "method": {"name": "r²SCAN supercell at one k-point, searched from several starting structures in PBEsol, corrected for its size, and set against HSE06's band edges", "program": "VASP 6.6.1, with our DFT code for the band edges and the permittivity, and pydefect 0.10.1 for the correction"}, "notes": ["Charges from +2 to −2 were calculated, in a supercell of 60 atoms whose images lie 10.0 Å apart. There, at one mean-value k-point, away from Γ, VASP relaxed 16 defect structures with PBEsol, and then, with r²SCAN, the best at each charge that the defect held. A relaxation stops, often at its first step in the second functional, once it is predicted to gain under 4 meV more in the first or 8 meV in the second, and that gain is counted. One that runs out of steps may have up to 50 meV left. The size correction (after Kumagai and Oba) uses a static permittivity of 7 to 42 by axis.", "The remaining notes are on the crystal's structure and ground state.", "The gap in r²SCAN is typically 20 to 30% too narrow, by our tests."], "caution": "Some of these results are doubtful; see the notes after them.", "values": {"host_band_gap_eV": 2.51, "stable_charges": null, "transition_levels": [{"charges": "+2/+1", "above_valence_band_eV": 0.05, "below_conduction_band_eV": 2.47}, {"charges": "+1/0", "above_valence_band_eV": null, "below_conduction_band_eV": null}, {"charges": "0/-1", "above_valence_band_eV": null, "below_conduction_band_eV": null}, {"charges": "-1/-2", "above_valence_band_eV": 2.45, "below_conduction_band_eV": 0.06}], "formation_energy_with_fermi_level_at_valence_band_top_eV": {"+2": 0.44, "+1": 0.49, "0": null, "-1": 3.94, "-2": 6.38}, "formation_energy_with_fermi_level_in_mid_gap_eV": null, "growth_for_these_energies": {"favours_the_defect": "most", "chemical_potentials_from_elements_at_0_K_eV": {"S": -0.16}, "in_equilibrium_with": ["the phases into which the crystal would decompose, in its place", "solid Rb₂HfS₃ from Alexandria", "solid Rb₂HfS₄ from the Materials Project"]}, "opposite_growth": {"chemical_potentials_from_elements_at_0_K_eV": {"S": -2.45}, "in_equilibrium_with": ["the phases into which the crystal would decompose, in its place", "solid Li₂HfS₃ from Alexandria", "solid Rb₂HfS₃ from Alexandria", "solid Li₂S from the Materials Project", "solid RbHf₂S₄ (structure by analogy)"], "adds_to_formation_energy_eV": 2.28}, "unpaired_electrons": {"+2": 0, "+1": 1, "0": 0, "-1": 1, "-2": 0}}, "structure": {"cell": {"a": 3.789, "b": 14.504, "c": 9.967}, "sites": [["Rb", "4c", 0, 0.2624, 0.25], ["Li", "4c", 0, 0.5432, 0.25], ["Hf", "4a", 0, 0, 0], ["S", "4c", 0, 0.9517, 0.25], ["S", "8f", 0, 0.3837, 0.5433]], "relaxed_in": "r²SCAN", "starting_structure": "a calculated one, made by putting other elements into a structure from the Materials Project or the Crystallography Open Database and relaxing it with the learned potential PET-OMat"}, "ground_state": {"method": "r²SCAN", "program": "our DFT code", "energy_above_hull_meV_per_atom": 6, "magnetic_order": "none"}, "notes_on_the_results": {"notes": ["Aligned by the mean electrostatic potential, HSE06's valence-band top lies 0.34 eV below r²SCAN's, and its conduction-band bottom 0.21 eV above r²SCAN's, whose gap is 1.96 eV with the supercell's settings. These values leave out spin–orbit coupling, which narrows the ground state's gap by 0.02 eV. Unless it is said below, a deep level stays put while those edges move, so its depth changes by that edge's shift.", "At a charge of −2, it has 1 Hf at 2.36 Å, 2 S at 2.82 Å and 3 Rb at 3.08 to 3.14 Å. At a charge of −1, with one unpaired electron and 49% of the atoms' spin on one S, it has 1 Hf at 2.40 Å, 2 S at 2.56 to 2.58 Å and 3 Rb at 3.09 to 3.29 Å. At a charge of 0, it has 1 S at 2.04 Å, and one S atom has moved 1.1 Å away from it. At a charge of +1, with one unpaired electron and 67% of the atoms' spin on two S, it has 1 S at 2.01 Å, and one S atom has moved 1.1 Å away from it. At a charge of +2, it has 2 S at 2.11 to 2.15 Å, and one S atom has moved 0.8 Å towards it.", "These energies put the crystal 6 meV per atom above its competing phases of other formulas, which is within the functional's error, so it is taken as level with them, which narrows the chemical potentials' range or fixes them. From its element at 0 K, whatever else that would form, it costs 0.16 eV less.", "The following capture's numbers are only for information, and aren't settled, since the energy of one of its two charges isn't. At a charge of +1 the defect can capture an electron from the conduction-band bottom, which frees 1.35 eV. Its luminescence isn't settled, since with the atoms held the charge of 0 came out below its relaxed state, so these numbers are only for information. The relaxation is −0.38 eV within the cell, and −0.12 eV with the correction for its size, which would put the emission's peak at 1.47 eV.", "That near the valence-band top, and at so high a charge, (+2/+1) may not lie in the gap at all, given the error of the correction for the cell's size. That near the conduction-band bottom, and at so high a charge, (−1/−2) may not lie in the gap at all, given the error of the correction for the cell's size. Not every starting structure settled in the search for a distortion that traps a hole at a charge of −2, so a lower state at a charge of −1 may have been missed.", "These further numbers aren't settled. At a charge of −1 the search for a trapped hole found one that is bound by 2.21 eV, but its level reached the gap's other edge, where this method can't follow it. The distortion that traps the hole costs 0.28 eV, so that its light would peak at 0.02 eV.", "At a charge of 0 the search missed a lower structure, that of the next charge, so its energy and levels aren't settled. That charge may be the lowest in mid-gap, so the energy there isn't settled.", "These numbers aren't settled, and are only for information. The charges that came out stable are +2, +1, 0, −1 and −2. With the Fermi level at the valence-band top, the formation energy came out at 1.65 eV at a charge of 0. Counted from the valence-band top, the runs put the level (+1/0) at 1.16 eV and the level (0/−1) at 2.28 eV. In mid-gap the formation energy came out at 1.65 eV.", "The level (+2/+1) lies inside r²SCAN's own valence band, and would leave the gap if it moved with that edge to HSE06's. The level (−1/−2) lies inside r²SCAN's own conduction band, and would leave the gap if it moved with that edge to HSE06's. Each charge's spin was chosen at a k-point that splits degenerate levels, and in PBEsol unless another came close there, so a higher one may be the true one. Only its likeliest places were calculated, so a lower one may have been missed. Only the nearest neighbours are listed, so longer bonds may be left out. HSE06 often makes so wide a gap too narrow, by a few tenths of an eV or, in the widest, by over 2 eV, so levels may lie further from one edge or both than is given, and one just inside the true gap may be missed. The edges' error also passes into the formation energies of charged states, and of those with a shallow or localised carrier.", "Another form of this crystal is 2 meV per atom lower, so this one may be unstable to a distortion that this supercell can't hold."], "on_the_method": {"known_error": "This sort of defect wasn't checked systematically, but donors' levels deeper than 0.1 eV were 0.4 eV from measured ones on average, and anion vacancies' 0.6 eV; formation energies were 0.5 eV off for Schottky and Frenkel pairs, nearly all in halides, and a like calculation of neutral oxygen vacancies was 0.8 eV off."}}, "run_times": {"this_property": ["Our DFT code, r²SCAN single point (12 atoms, 48 k-points): 9 s on 4 vCPUs (AMD EPYC).", "Our DFT code, HSE06 single point with band energies (12 atoms, 48 k-points, bands at 3 k-points): 77 s on 16 vCPUs (AMD EPYC).", "Our DFT code, r²SCAN single point with band energies (12 atoms, 80 k-points, bands at 4 k-points): 11 s on 4 vCPUs (AMD EPYC).", "Our DFT code, r²SCAN DFPT Γ-point phonons, permittivity and Born charges with their ground state (12 atoms, 81 k-points, 375-point k-mesh for the density and further k-points of its own for the field's response): 87 s on 16 vCPUs (AMD EPYC).", "pydefect, finite-size charge corrections, 25 runs: 2 to 4 s each on 4 vCPUs (Intel Xeon), summing to 59 s.", "Its runs, timed or not, include those on the perfect crystal, and any on an element, but not those behind its hull of competing phases."]}}